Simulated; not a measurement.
{"material": "amorphous Al₁O₁.₂₉N₀.₁₄ on GaAs", "family": "amorphous insulators on silicon, germanium and other cubic channels", "design": {"channel": "GaAs", "host": "Al", "guest": null, "share": 0.2, "nitrogen": 0.1}, "what": "band alignment of amorphous Al₁O₁.₂₉N₀.₁₄ and GaAs(001), as the mean of 10 stacks", "method": "A stack is periodic, with two abrupt interfaces on GaAs(001), and has no native oxide, interlayer or hydrogen. No fixed charge is added. Both of the channel's faces end in Ga. The insulator has just enough extra anions to take the electrons of the faces' cut bonds. The insulator was melted and quenched between the faces by the learned potential PET-MAD, with every mass set to 25 u, under restraints that keep the channel whole, its back bonds free of anions, the anions apart and the film unpolarised. Then r²SCAN relaxed it for up to about eight steps at one k-point, with the channel's inner planes held, and lined up the two sides by the potentials at their atoms. The insulator's edges are medians over 6 cells of the glass alone, which PET-MAD quenched and r²SCAN relaxed. They are from PBE0 with 1/ε∞ of exact exchange, in one snapshot of PET-MAD's zero-point and 300 K vibrations. The channel's edges are HSE06's at r²SCAN's lattice, with the valence edge raised as spin–orbit coupling raises r²SCAN's. The code is our DFT code, but for the channel's lattice and spin–orbit shift and the glass's ε∞, which are VASP's. VASP is version 6.6.1, in our patched build r9 for the channel, and our patched build r10 for the permittivity. Stacks and cells of the glass are tested by their structures, with limits of our own, and those that fail are left out of the means. A stack fails if no chain of bonds leads through its insulator, if it holds a molecule of N₂, or if it partly crystallised. A cell of the glass fails for either of the last two reasons, and also counts as partly crystallised if neighbouring cations' bond-order vectors q₆ overlap by over 0.5 on average. One with a bond between two anions is also run in r²SCAN on 2×2×2 k-points, and fails unless it has a gap of at least 0.5 eV there. Any that fail several tests are counted under only one. The method's own check against measurements was made without these tests. PET-MAD gives forces in two ways, as the gradient of its energy and by a quicker direct prediction, which needn't agree with it. The glass alone was quenched with the gradient. The stacks, and the glasses in the method's own check against measurements, were quenched with the direct forces. On average, the middles of the stacks' films are 87% as dense as the glass. The optical permittivity is from r²SCAN in VASP.", "check_against_measurements": {"summary": "This method failed its check, against internal photoemission from one group on 12 channels and photoemission from seven groups on silicon. Between channels, a change in the insulator's conduction edge over the channel's valence edge was 0.68 eV off (root mean square), where 0.5 was allowed and predicting no change gives 0.70. A change of insulator was 0.69 eV off for electrons, against 0.64, and 0.87 for holes, against 0.92. Without silica, both were about twice as far off as predicting no change. Against internal photoemission, the conduction edges of insulators other than silica lay 0.5 eV too low on silicon, on average, and 0.5 eV too high on germanium. Barriers for holes were 0.7 eV too high on average, and Al₂O₃'s and HfO₂'s on silicon 0.9 to 2.3 eV too high. Nine of the alloy channels weren't compared, SiGe among them. The channel's gap, which the barrier for electrons subtracts, is unchecked, as are the density, the permittivity and the bonds.", "properties": {}}, "caveats": ["The potential feels no long-range field, and it sets where the ions near the interface end up, and so the interface's dipole. Melting eight pairs again in r²SCAN moved their mean barriers by up to 0.7 eV, and the standard errors leave that out.", "A stack has a gap if r²SCAN gives it over 0.3 eV at its one k-point. The others are averaged in, and the mean is unsound if they are the majority.", "By our own rule, a cell is partly crystallised if its cations' strongest Bragg peak is over half a perfect crystal's. Glassy ones have 0.15 to 0.4 of it, and some lie between.", "The hybrid's gaps of these glasses can miss those of real films by about 2 eV either way. Silica's is 9.9 eV against a measured 8.9 (Afanas'ev and Stesmans, 2000)."], "against_photoemission": "This very pair wasn't compared. In the check's Al₂O₃ on GaAs, the insulator's conduction edge over the channel's valence edge is 0.12 eV below one group's measured value, and the barrier for holes is 1.19 eV above what follows from that group's gap of the insulator. Nitrogen moves the valence edge, and this design may miss by another amount.", "percent_of_stacks_with_a_gap": 90.0, "channel_gap_ev": 1.231, "values": {"electron_barrier_ev": 2.225, "hole_barrier_ev": 3.14, "insulator_gap_ev": 6.596, "density_g_cm3": 3.122, "optical_permittivity": 2.936}, "standard_errors_of_sampling": {"electron_barrier_ev": 0.136, "hole_barrier_ev": 0.15, "insulator_gap_ev": 0.047, "density_g_cm3": 0.044, "optical_permittivity": 0.029}, "standard_deviation_between_stacks_ev": 0.421, "with_the_glass_edges_from": {"r2scan": {"electron_barrier_ev": 1.535, "hole_barrier_ev": 1.429}, "hse06": {"electron_barrier_ev": 1.723, "hole_barrier_ev": 2.21}, "dielectric_dependent_pbe0_at_rest": {"electron_barrier_ev": 2.349, "hole_barrier_ev": 3.204}}, "tests_of_the_structures": {"stacks": {"calculated": 10, "passed": 10}, "cells_of_the_glass": {"calculated": 6, "passed": 6}}, "definitions": "The barrier for holes is the channel's valence edge less the insulator's, and that for electrons is the insulator's conduction edge less the channel's. By our own rule, the glass's valence edge passes over one filled level for every 20 anions, which in oxides usually puts it 0.2 to 0.7 eV under the highest, and with nitrogen can put it further. Its conduction edge passes over up to as many empty levels that are spread over fewer than ten atoms.", "run_times": ["r²SCAN and HSE06 on the channel's crystal in our DFT code (8 atoms): 46 s on 16 vCPUs (Intel Xeon).", "melt and quench of the insulator on the channel with PET-MAD, 10 runs (260 atoms): 864 to 1,653 s each on 16 vCPUs (AMD EPYC, Intel Xeon).", "r²SCAN relaxation of the stack in our DFT code, 10 runs (260 atoms): 162 to 872 s each on 16 vCPUs (Intel Xeon).", "melt, quench and vibrations of the glass with PET-MAD, on its energy's gradient, 6 runs (124 atoms): 2,167 to 2,810 s each on 4 vCPUs (Intel Xeon).", "r²SCAN relaxation of the glass in our DFT code, 6 runs (124 atoms): 77 to 310 s each on 16 vCPUs (AMD EPYC).", "levels of the glass in our DFT code, once with HSE06 and twice with dielectric-dependent PBE0, 6 runs (124 atoms): 127 to 286 s each on 16 vCPUs (AMD EPYC, Intel Xeon)."]}